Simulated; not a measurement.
{"formula": "HAsO2", "space_group": "Pna2_1", "property": "Bader charges", "method": {"name": "r²SCAN+rVV10, with Bader's analysis of the density", "program": "our DFT code", "known_error": "In our tests on over 100 crystals, our DFT code's and VASP's mean charges of an element differed by 0.01 e in the median, and by about 0.3 e at most, in perchlorates, where our DFT code's match a calculation with all the electrons."}, "notes": ["A Bader charge is not an oxidation state: in a salt it's usually smaller, and in an alloy it also counts how the atoms share the space.", "Our own script averages the atoms' charges, and gives any maximum of the density on a bond between two like atoms of a non-metal or metalloid to those atoms.", "The remaining notes are on the crystal's structure and ground state.", "The gap in r²SCAN+rVV10 is typically 20 to 30% too narrow, by our tests."], "caution": "The crystal's structure or ground state is in some doubt; see the notes after the results.", "values": {"mean_charges_e": {"H": 0.64, "As": 1.83, "O": -1.24}, "mean_basin_volumes_Å3": {"H": 1.5, "As": 17.7, "O": 15.1}}, "structure": {"cell": {"a": 8.735, "b": 5.002, "c": 4.516}, "sites": [["H", "4a", 0.0222, 0.0252, 0], ["As", "4a", 0.1188, 0.4233, 0.2032], ["O", "4a", -0.0733, 0.9272, 0.6892], ["O", "4a", 0.0681, 0.4605, 0.5839]], "relaxed_in": "r²SCAN+rVV10", "starting_structure": "a calculated one from the Alexandria database"}, "ground_state": {"method": "r²SCAN+rVV10", "program": "our DFT code", "energy_above_hull_meV_per_atom": 17, "magnetic_order": "none"}, "notes_on_the_results": {"notes": ["The remaining notes are on the crystal's structure and ground state.", "The crystal's relaxation moved far from the starting structure."]}, "run_times": {"this_property": ["Our DFT code, r²SCAN+rVV10 single point with Bader charges (16 atoms, 180 k-points): 36 s on 4 vCPUs (Intel Xeon)."]}}